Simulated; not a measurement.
{"fragment": "SiH3", "formula": "SiH3", "covered_by": "Cl*, 11 in the cell, or 9.5 a nm²", "face": "NiSi₂(111)", "about": "Part of a network of reactions for the thermal atomic layer deposition of NiSi2 on itself. The slab was cut from the crystal at rev-vdW-DF2's lattice (a = 5.437 Å), and is 10.9 Å thick, with its lowest 50% of atoms held and Si outermost. In rev-vdW-DF2 it had the lowest surface energy of 18 endings of 9 low-index faces that aren't polar, each in its smallest cell, at chemical potentials midway between those of the film's equilibria with its two neighbouring solids. In rev-vdW-DF2's tests of this slab with Cl, CO and an adatom, a finer k-mesh than the energies' moved an energy of adsorption by up to 0.02 eV (2.5%), a wider cell (where the site was the same) by 0.009 eV (1.1%), and more held layers by 0.01 eV (1.2%), where the percentages are of those energies' mean size.", "method": "Plane-wave PAW DFT in our DFT code. rev-vdW-DF2 made the structures and vibrations, from starts that learned potentials proposed, and r²SCAN+rVV10, optB88-vdW and RPBE are single points on those structures. optB88-vdW is close kin to rev-vdW-DF2, so their agreement shows little. RPBE has no dispersion, so it binds large fragments too weakly, to the slab and to each other. A star marks what is adsorbed. Energies are electronic, with no zero-point energy unless they say so. PET-MAD ran with D3 dispersion. The slab is Ni36Si72, with its lowest 54 atoms held, in a cell of 1.15 nm² by 27.5 Å, with a dipole correction. Its k-mesh is 2×2 shifted for structures and 3×3 shifted for energies, which are extrapolated from a Gaussian smearing of 0.2 eV. Each energy had a search for lower electronic states. rev-vdW-DF2's also tested for a magnet, and the other methods have spin only where it found one. In a bond or a structure the slab's atoms are marked (s) and the layer's (l), and z is from the slab's highest atom under the layer alone. Atoms count as bonded within 1.22 times the sum of their covalent radii plus 0.1 Å, and hollows of different stacking aren't told apart. Wavenumbers are with the slab held still, so by the reduced mass the stretch of a bond to one of its atoms is too low, by up to about half where that atom is much the lighter. The layer is held still too, so the stretch of a heavy atom's bond to one of its light atoms can be several times too low. The layer's copies are spectators, and whatever the equation names is added to them. Every structure has that same count, which stay whole on the slab but are arranged anew, and its energy is taken against the layer alone, as its own search arranged it, which needn't be the lowest way. What is added can squeeze the spectators into the rest of a small cell, which can cost more than on a wide face at this coverage. Only a metal atom that is added, bare or in a complex, may bond to spectators, and not if one of its ligands is their like. Any other bond to one counts as another species, and so as another step. Whether such a layer would form, or last at a process's temperature, isn't tested here.", "the_layer_alone_in_rev-vdW-DF2": {"copies_by_their_bonds": {"Cl to 1 Si": 9, "Cl to 1 Ni and 1 Si": 2}, "it_rebuilds_the_face": "It moves atoms of the slab by up to about 1.1 Å."}, "known_errors": ["Against 9 binding energies of H, O and small molecules on Ru, Rh and Ir, derived from measurements, the mean absolute error was 0.33 eV (29% of the mean size) in rev-vdW-DF2, 0.49 (43%) in r²SCAN+rVV10, 0.33 (29%) in optB88-vdW and 0.29 (25%) in RPBE. In rev-vdW-DF2, all of them were too strong. RPBE's error is mostly that of NH₃ and two alkanes, which it binds too weakly or not at all. In rev-vdW-DF2, 7 differences between them of over 0.2 eV (0.61 on average) were 25% off, and 100% had the right sign. So rev-vdW-DF2 missed our pass mark (0.2 eV and 25%, with differences under 50% off and 85% right in sign). Trends between faces are barely tested. No measured case had a halogen, a precursor or a large ligand, or was on Mo or a compound.", "That check is of clean faces. Among spectators only two values were checked, water's binding among O on Ru and CO's barrier to burning among O on Rh (with 0.44 of a layer, against the measured 0.5), and the mean absolute error was 0.18 eV (20% of the mean size) in rev-vdW-DF2, 0.33 (37%) in r²SCAN+rVV10, 0.18 (21%) in optB88-vdW and 0.27 (30%) in RPBE. These are too few for a pass.", "A lower arrangement may exist. A fragment that is no step's reactant has seldom had such a start.", "Of 161 random states and tops on covered faces, a search twice as long from another seed found one lower by over 0.1 eV for 29 (18%), by 1.12 eV at most, and only a higher one for 25. It found one for 1 of the 2 that had none.", "In 14 random cases with no spin in the narrower cells, VASP's r²SCAN+rVV10 gave the saddles' heights over their two ends within 0.008 eV of this program's on average (1.0% of their mean size), and 0.04 eV at worst."], "search": "The learned potential PET-MAD relaxed 121 starts, and then 64 changes to the lowest. Some were set aside, as a spectator rose out of contact with the slab (26 starts); one of the slab's atoms left its site (5 starts). Another learned potential relaxed the lowest again. DFT relaxed 2 of the proposed structures.", "reaction": "SiH4(g) → SiH3* + 0.5 H2(g)", "its_energy_eV": {"covered": {"rev-vdW-DF2": 0.41, "r²SCAN+rVV10": 0.46, "optB88-vdW": 0.38, "RPBE": 1.46, "range": "1.08 eV, 159% of their mean size (0.08 eV without RPBE)", "signs": "agree"}, "clean": {"rev-vdW-DF2": -0.65, "r²SCAN+rVV10": -0.75, "optB88-vdW": -0.67, "RPBE": -0.29}}, "rise_from_the_clean_face_eV": {"rev-vdW-DF2": 1.06, "r²SCAN+rVV10": 1.21, "optB88-vdW": 1.05, "RPBE": 1.75, "range": "0.70 eV, 55% of their mean size (0.16 eV without RPBE)", "signs": "agree"}, "in_rev-vdW-DF2": {"bonded": "Si to 1 Si", "bonded_on_the_clean_face": "Si to 1 Si", "bonds_to_the_slab_Å": {"Si1–Si(s)": [2.4]}, "own_bonds_Å": {"Si1–H2": 1.48, "Si1–H3": 1.48, "Si1–H4": 1.49}, "bader_charge_e": 0.26, "bader_charges_e": {"Si1": 2.14, "H2": -0.63, "H3": -0.63, "H4": -0.63}, "work_function_eV": {"the_layer_alone": 5.68, "with_it": 5.47}, "wavenumbers_cm-1": "134 158 210 257 475 495 801 895 909 2184 2221 2236", "to_the_nearest_spectators_Å": ["H3–Cl(l) 2.68", "H2–Cl(l) 2.69", "H4–Cl(l) 2.92"], "structure_Å": "Si1 0.00 0.00 1.77; H2 1.39 -0.35 2.15; H3 -0.94 -1.01 2.31; H4 -0.35 1.36 2.25; Si(s) -0.10 0.07 -0.63; Cl(l) -2.55 -2.94 1.40; Cl(l) 3.39 -1.27 0.61; Cl(l) -1.92 3.63 1.30"}, "notes_on_the_results": {"doubts": ["SiH3*, with the layer, moves an atom of the slab by about 1.11 Å, so it doesn't simply lie on the face as that was cut."]}, "run_times": ["a search for a fragment's layers with the learned potential PET-MAD (126 atoms): 3,204 s on 16 vCPUs (AMD EPYC).", "anneals by molecular dynamics, and relaxations with a learned potential, and not DFT (119 atoms): 71 s on one shared H100.", "relaxations with a learned potential, and not DFT, 2 runs (119 to 123 atoms): 1 to 2 s each on one shared H100.", "rev-vdW-DF2 relaxation of a slab in our DFT code, 7 runs (119 to 123 atoms): 83 to 147 s each on 16 vCPUs (AMD EPYC, Intel Xeon).", "rev-vdW-DF2 single point on a slab in our DFT code, with a search for lower electronic states, 3 runs (119 to 123 atoms): 62 to 462 s each on 16 vCPUs (AMD EPYC, Intel Xeon).", "a search for a fragment's poses with the learned potential PET-MAD (112 atoms): 227 s on 16 vCPUs (AMD EPYC).", "a search for a fragment's poses among spectators with the learned potential PET-MAD (123 atoms): 648 s on 16 vCPUs (AMD EPYC).", "r²SCAN+rVV10 single point on a slab in our DFT code, with a search for lower electronic states, 2 runs (119 to 123 atoms): 208 to 275 s each on 16 vCPUs (AMD EPYC).", "optB88-vdW single point on a slab in our DFT code, with a search for lower electronic states, 2 runs (119 to 123 atoms): 80 to 90 s each on 16 vCPUs (AMD EPYC, Intel Xeon).", "RPBE single point on a slab in our DFT code, with a search for lower electronic states, 2 runs (119 to 123 atoms): 66 to 99 s each on 16 vCPUs (AMD EPYC, Intel Xeon).", "rev-vdW-DF2 force constants of an adsorbate by finite differences in our DFT code (123 atoms): 782 s on 16 vCPUs (Intel Xeon)."]}